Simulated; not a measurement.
{"material": "monolayer Sb₂Te₃ on Ti₃C₂Cl₂", "family": "contacts to monolayer semiconductors", "design": {"channel": "Sb2Te3", "contact": "Ti3C2Cl2", "face": null}, "system": "monolayer Sb₂Te₃ on Ti₃C₂Cl₂", "channel": "Sb₂Te₃", "contact": "Ti₃C₂Cl₂", "contact_structure": "chlorine-ended MXene", "contact_face": "(0001)", "method": "One unstrained sheet on a slab of the contact, relaxed in r²SCAN+rVV10 by our DFT code, with 0.1 eV of Gaussian smearing, from a structure that the learned potential PET-MAD had chosen and relaxed. The free sheet's HSE06 band edges, with spin–orbit shifts from r²SCAN in VASP, are placed by the electrostatic potential at the sheet's innermost atoms. The values are the cells' weighted mean.", "check_against_measurements": {"summary": "Against published spectra of 18 monolayers on clean conductors (such as those of Bruix et al.), hole barriers were 0.20 eV off (root mean square, and 0.64 at worst), and the change from one channel to another 0.13 eV off, while three monolayer transistors' electron barriers (Xing et al. and Liu et al.) were 0.16 to 0.63 eV under the calculated ones. The change from one contact to another is much less sure: in those spectra it was 0.23 eV off, no better than predicting no change (0.20), and in devices, mostly of thicker flakes that were calculated as one sheet, it was 0.34 eV off against 0.42, a gain that rests on one laboratory's series, with only 5 of 14 large calculated changes measured at half their size or more. One more measured contact gave no result, as its relaxation didn't settle. A later comparison, with one spectrum each of MoSSe, WSSe, PtTe₂, phosphorene, arsenene and PbI₂ (such as that of Sakano et al.), was worse: their hole barriers were 0.38 eV off (0.73 for phosphorene), and a change of channel 0.41 eV, against 0.73 for predicting none. Beyond those, only the dichalcogenides of Mo and W, PtSe₂, InSe and GaSe were compared. The other properties, the metallic compounds and most of the other contacts weren't.", "properties": {"electron barrier": {"bar": "missed, with an error of 0.23 eV in a change of contact in spectra, against 0.20 for predicting no change, though it met the bar in devices and, over all the spectra, for a change of channel", "least_change_taken_as_resolved": "0.45 eV"}, "hole barrier": {"bar": "missed, with an error of 0.23 eV in a change of contact in spectra, against 0.20 for predicting no change, though it met the bar in devices and, over all the spectra, for a change of channel", "least_change_taken_as_resolved": "0.45 eV"}}, "failed": {"a barrier's change between two contacts, against spectra": "an error in a change of 0.23 eV, against a bar of 0.40 and 0.20 for predicting no change, though it beat that against devices"}}, "limits": "This is an ideal, clean and static contact to an undoped sheet, unlike a metal that is evaporated straight onto one. The free sheet's edges are moved rigidly, which leaves out the contact's screening of the gap and the mixing of their states. Barriers read from transistors can be far lower. Only pure Fe, Co and Ni have spin, and no charge density wave is looked for, though a contact's free top layer can relax into one. The sheet can shift one thin slab's work function by up to about 0.3 eV.", "definitions": "The electron barrier is the sheet's conduction edge less the Fermi level, and the hole barrier the Fermi level less its valence edge. The spacing is between the two facing planes of atoms. The work of separation parts the two without letting either relax.", "free_sheet": {"structure": "quintuple layer", "lattice_A": [4.263, 4.263], "ionisation_energy_eV": 5.16, "electron_affinity_eV": 4.426}, "values": {"electron_barrier_eV": 0.146, "hole_barrier_eV": 0.588, "work_function_of_slab_underside_eV": 4.527, "vacuum_level_change_on_adding_sheet_eV": 0.05, "rigid_work_of_separation_J_per_m2": 0.232, "spacing_between_outer_planes_A": 3.542}, "cells": [{"contact_thickness": "1 layer", "contact_strains": [0.0156, 0.0156], "area_A2": 62.96, "weight": 0.475, "values": {"electron_barrier_eV": 0.235, "hole_barrier_eV": 0.499, "work_function_of_slab_underside_eV": 4.628, "vacuum_level_change_on_adding_sheet_eV": 0.041, "rigid_work_of_separation_J_per_m2": 0.228, "spacing_between_outer_planes_A": 3.54}, "largest_force_eV_per_A": 0.006, "structure_from_learned_potential": {"cell_A": [[8.527, 0.0, 0.0], [-4.263, 7.384, 0.0], [0.0, 0.0, 32.878]], "symbols": ["Sb", "Sb", "Te", "Te", "Te", "Sb", "Sb", "Te", "Te", "Te", "Sb", "Sb", "Te", "Te", "Te", "Sb", "Sb", "Te", "Te", "Te", "Cl", "Cl", "Cl", "Cl", "Cl", "Cl", "Cl", "Ti", "Ti", "Ti", "Ti", "Ti", "Ti", "Ti", "C", "C", "C", "C", "C", "C", "C", "Ti", "Ti", "Ti", "Ti", "Ti", "Ti", "Ti", "C", "C", "C", "C", "C", "C", "C", "Ti", "Ti", "Ti", "Ti", "Ti", "Ti", "Ti", "Cl", "Cl", "Cl", "Cl", "Cl", "Cl", "Cl"], "positions_A": [[-0.29, 0.912, 20.189], [-0.295, 3.374, 24.172], [1.845, 2.148, 22.181], [-0.292, 0.91, 25.878], [-0.308, 3.381, 18.486], [-2.422, 4.605, 20.189], [-2.426, 7.064, 24.174], [-0.291, 5.831, 22.182], [-2.421, 4.606, 25.878], [-2.421, 7.066, 18.48], [3.972, 0.911, 20.19], [3.968, 3.37, 24.172], [6.104, 2.145, 22.181], [3.969, 0.915, 25.878], [3.976, 3.355, 18.486], [1.841, 4.604, 20.182], [1.84, 7.063, 24.172], [3.967, 5.839, 22.181], [1.84, 4.605, 25.878], [1.856, 7.077, 18.486], [-0.008, -0.0, 14.959], [3.046, 1.055, 14.96], [0.615, 3.16, 14.941], [-1.832, 5.268, 14.96], [6.087, 2.108, 14.963], [3.647, 4.226, 14.94], [1.207, 6.319, 14.942], [3.043, 5.979, 13.258], [-2.437, 7.032, 13.266], [-0.612, 1.756, 13.262], [5.482, 3.866, 13.262], [4.871, 0.704, 13.262], [2.437, 2.811, 13.258], [-0.003, 4.92, 13.258], [6.697, 0.351, 12.24], [1.217, 1.403, 12.242], [-1.22, 3.513, 12.24], [4.873, 5.625, 12.242], [4.264, 2.46, 12.24], [1.826, 4.569, 12.238], [-0.611, 6.68, 12.242], [-0.002, 0.0, 10.976], [3.043, 1.054, 10.976], [0.607, 3.164, 10.975], [-1.83, 5.275, 10.976], [6.088, 2.11, 10.976], [3.653, 4.22, 10.975], [1.215, 6.33, 10.975], [3.045, 5.978, 9.711], [-2.436, 7.033, 9.711], [-0.609, 1.758, 9.711], [5.481, 3.868, 9.711], [4.872, 0.703, 9.711], [2.436, 2.813, 9.711], [0.0, 4.923, 9.711], [6.7, 0.352, 8.685], [1.218, 1.406, 8.685], [-1.218, 3.516, 8.685], [4.872, 5.626, 8.685], [4.263, 2.461, 8.685], [1.827, 4.571, 8.685], [-0.609, 6.681, 8.685], [0.0, 0.0, 7.0], [3.045, 1.055, 7.0], [0.609, 3.165, 7.0], [-1.827, 5.274, 7.0], [6.09, 2.11, 7.0], [3.654, 4.22, 7.0], [1.218, 6.329, 7.0]]}, "structure_after_dft": {"cell_A": [[8.527, 0.0, 0.0], [-4.263, 7.384, 0.0], [0.0, 0.0, 32.878]], "symbols": ["Sb", "Sb", "Te", "Te", "Te", "Sb", "Sb", "Te", "Te", "Te", "Sb", "Sb", "Te", "Te", "Te", "Sb", "Sb", "Te", "Te", "Te", "Cl", "Cl", "Cl", "Cl", "Cl", "Cl", "Cl", "Ti", "Ti", "Ti", "Ti", "Ti", "Ti", "Ti", "C", "C", "C", "C", "C", "C", "C", "Ti", "Ti", "Ti", "Ti", "Ti", "Ti", "Ti", "C", "C", "C", "C", "C", "C", "C", "Ti", "Ti", "Ti", "Ti", "Ti", "Ti", "Ti", "Cl", "Cl", "Cl", "Cl", "Cl", "Cl", "Cl"], "positions_A": [[-0.291, 0.911, 20.17], [-0.292, 3.375, 24.148], [1.844, 2.144, 22.16], [-0.292, 0.911, 25.848], [-0.304, 3.38, 18.474], [-2.424, 4.605, 20.172], [-2.424, 7.065, 24.152], [-0.292, 5.83, 22.16], [-2.423, 4.604, 25.847], [-2.424, 7.065, 18.463], [3.971, 0.911, 20.171], [3.97, 3.372, 24.148], [6.103, 2.142, 22.159], [3.971, 0.913, 25.848], [3.973, 3.359, 18.475], [1.84, 4.604, 20.172], [1.841, 7.065, 24.148], [3.968, 5.837, 22.16], [1.84, 4.604, 25.847], [1.851, 7.073, 18.473], [-0.003, 0.001, 14.938], [3.048, 1.058, 14.938], [0.617, 3.163, 14.921], [-1.826, 5.272, 14.939], [6.091, 2.11, 14.942], [3.652, 4.227, 14.921], [1.213, 6.323, 14.922], [3.045, 5.979, 13.245], [-2.436, 7.033, 13.252], [-0.609, 1.758, 13.25], [5.482, 3.868, 13.249], [4.872, 0.704, 13.25], [2.437, 2.813, 13.245], [-0.0, 4.922, 13.245], [6.699, 0.353, 12.24], [1.218, 1.405, 12.24], [-1.218, 3.515, 12.24], [4.874, 5.627, 12.24], [4.265, 2.462, 12.239], [1.827, 4.571, 12.236], [-0.61, 6.682, 12.24], [0.001, 0.0, 10.98], [3.045, 1.054, 10.98], [0.609, 3.164, 10.979], [-1.828, 5.275, 10.98], [6.091, 2.11, 10.981], [3.655, 4.22, 10.979], [1.218, 6.33, 10.979], [3.045, 5.978, 9.72], [-2.436, 7.033, 9.72], [-0.609, 1.758, 9.72], [5.481, 3.868, 9.72], [4.872, 0.703, 9.72], [2.436, 2.813, 9.72], [0.0, 4.923, 9.72], [6.7, 0.352, 8.712], [1.218, 1.406, 8.712], [-1.218, 3.516, 8.712], [4.872, 5.626, 8.712], [4.263, 2.461, 8.712], [1.827, 4.571, 8.712], [-0.609, 6.681, 8.712], [0.0, 0.0, 7.028], [3.045, 1.055, 7.028], [0.609, 3.165, 7.028], [-1.827, 5.274, 7.028], [6.09, 2.11, 7.028], [3.654, 4.22, 7.028], [1.218, 6.329, 7.028]]}}, {"contact_thickness": "1 layer", "contact_strains": [-0.0141, -0.0141], "area_A2": 110.19, "weight": 0.525, "values": {"electron_barrier_eV": 0.066, "hole_barrier_eV": 0.668, "work_function_of_slab_underside_eV": 4.436, "vacuum_level_change_on_adding_sheet_eV": 0.058, "rigid_work_of_separation_J_per_m2": 0.236, "spacing_between_outer_planes_A": 3.545}, "largest_force_eV_per_A": 0.008, "structure_from_learned_potential": {"cell_A": [[-2.132, 11.076, 0.0], [-8.527, -7.384, 0.0], [0.0, 0.0, 33.028]], "symbols": ["Sb", "Sb", "Te", "Te", "Te", "Sb", "Sb", "Te", "Te", "Te", "Sb", "Sb", "Te", "Te", "Te", "Sb", "Sb", "Te", "Te", "Te", "Sb", "Sb", "Te", "Te", "Te", "Sb", "Sb", "Te", "Te", "Te", "Sb", "Sb", "Te", "Te", "Te", "Cl", "Cl", "Cl", "Cl", "Cl", "Cl", "Cl", "Cl", "Cl", "Cl", "Cl", "Cl", "Cl", "Ti", "Ti", "Ti", "Ti", "Ti", "Ti", "Ti", "Ti", "Ti", "Ti", "Ti", "Ti", "Ti", "C", "C", "C", "C", "C", "C", "C", "C", "C", "C", "C", "C", "C", "Ti", "Ti", "Ti", "Ti", "Ti", "Ti", "Ti", "Ti", "Ti", "Ti", "Ti", "Ti", "Ti", "C", "C", "C", "C", "C", "C", "C", "C", "C", "C", "C", "C", "C", "Ti", "Ti", "Ti", "Ti", "Ti", "Ti", "Ti", "Ti", "Ti", "Ti", "Ti", "Ti", "Ti", "Cl", "Cl", "Cl", "Cl", "Cl", "Cl", "Cl", "Cl", "Cl", "Cl", "Cl", "Cl", "Cl"], "positions_A": [[-13.346, -1.047, 20.338], [-13.346, 1.415, 24.32], [-11.21, 0.187, 22.324], [-13.344, -1.047, 26.028], [-13.357, 1.425, 18.636], [-15.475, 2.649, 20.339], [-15.478, 5.107, 24.322], [-13.344, 3.876, 22.339], [-15.475, 2.648, 26.026], [-15.476, 5.111, 18.632], [-11.214, 2.654, 20.337], [-11.216, 5.106, 24.322], [-9.082, 3.88, 22.328], [-11.216, 2.65, 26.027], [-11.213, 5.112, 18.626], [-13.343, 6.332, 20.341], [-13.346, 8.801, 24.319], [-11.21, 7.575, 22.326], [-13.345, 6.341, 26.027], [-13.343, 8.777, 18.644], [-6.946, 2.651, 20.344], [-6.95, 5.108, 24.322], [-4.813, 3.883, 22.331], [-6.952, 2.648, 26.028], [-6.949, 5.104, 18.633], [-9.079, 6.338, 20.337], [-9.085, 8.799, 24.321], [-6.949, 7.57, 22.327], [-9.08, 6.341, 26.028], [-9.064, 8.801, 18.632], [-11.207, 10.031, 20.337], [-11.214, 12.49, 24.319], [-9.085, 11.266, 22.332], [-11.212, 10.034, 26.028], [-11.206, 12.514, 18.643], [0.001, -0.007, 15.112], [-1.317, 2.847, 15.111], [-3.113, 0.282, 15.121], [-4.92, -2.273, 15.113], [-6.728, -4.827, 15.123], [-2.625, 5.687, 15.082], [-4.429, 3.131, 15.116], [-6.24, 0.563, 15.113], [-8.046, -1.986, 15.099], [-3.928, 8.518, 15.092], [-5.735, 5.969, 15.11], [-7.546, 3.403, 15.117], [-9.352, 0.846, 15.083], [-9.182, 2.653, 13.39], [-8.363, -5.584, 13.398], [-1.64, -0.754, 13.392], [-5.576, 7.764, 13.39], [-7.38, 5.208, 13.399], [-1.149, 4.64, 13.384], [-2.953, 2.084, 13.398], [-4.755, -0.472, 13.398], [-6.56, -3.03, 13.395], [-2.46, 7.48, 13.376], [-4.266, 4.924, 13.388], [-6.068, 2.368, 13.398], [-7.87, -0.189, 13.386], [-2.296, 9.28, 12.332], [-1.476, 1.042, 12.341], [-3.281, -1.514, 12.339], [-5.085, -4.073, 12.34], [-9.018, 4.45, 12.34], [-2.79, 3.878, 12.336], [-4.592, 1.324, 12.342], [-6.393, -1.233, 12.338], [-8.198, -3.79, 12.338], [-4.103, 6.72, 12.331], [-5.906, 4.164, 12.34], [-7.705, 1.61, 12.336], [-9.509, -0.949, 12.329], [-0.0, 0.004, 11.054], [-1.312, 2.84, 11.055], [-3.116, 0.286, 11.056], [-4.92, -2.27, 11.055], [-6.723, -4.827, 11.056], [-2.625, 5.68, 11.051], [-4.429, 3.124, 11.055], [-6.23, 0.57, 11.055], [-8.033, -1.988, 11.053], [-3.937, 8.524, 11.052], [-5.742, 5.965, 11.054], [-7.543, 3.411, 11.055], [-9.345, 0.855, 11.051], [-9.182, 2.651, 9.771], [-8.363, -5.586, 9.771], [-1.64, -0.757, 9.771], [-5.575, 7.763, 9.771], [-7.379, 5.207, 9.771], [-1.148, 4.639, 9.771], [-2.952, 2.083, 9.771], [-4.755, -0.473, 9.771], [-6.559, -3.029, 9.771], [-2.46, 7.479, 9.771], [-4.263, 4.923, 9.771], [-6.067, 2.367, 9.771], [-7.871, -0.189, 9.771], [-2.296, 9.278, 8.712], [-1.476, 1.041, 8.712], [-3.28, -1.515, 8.712], [-5.083, -4.071, 8.712], [-9.018, 4.45, 8.712], [-2.788, 3.882, 8.712], [-4.591, 1.325, 8.712], [-6.395, -1.231, 8.712], [-8.199, -3.787, 8.712], [-4.099, 6.722, 8.712], [-5.903, 4.166, 8.712], [-7.707, 1.609, 8.712], [-9.51, -0.947, 8.712], [0.0, 0.0, 7.0], [-1.312, 2.84, 7.0], [-3.116, 0.284, 7.0], [-4.919, -2.272, 7.0], [-6.723, -4.828, 7.0], [-2.624, 5.68, 7.0], [-4.427, 3.124, 7.0], [-6.231, 0.568, 7.0], [-8.035, -1.988, 7.0], [-3.935, 8.52, 7.0], [-5.739, 5.964, 7.0], [-7.543, 3.408, 7.0], [-9.346, 0.852, 7.0]]}, "structure_after_dft": {"cell_A": [[-2.132, 11.076, 0.0], [-8.527, -7.384, 0.0], [0.0, 0.0, 33.028]], "symbols": ["Sb", "Sb", "Te", "Te", "Te", "Sb", "Sb", "Te", "Te", "Te", "Sb", "Sb", "Te", "Te", "Te", "Sb", "Sb", "Te", "Te", "Te", "Sb", "Sb", "Te", "Te", "Te", "Sb", "Sb", "Te", "Te", "Te", "Sb", "Sb", "Te", "Te", "Te", "Cl", "Cl", "Cl", "Cl", "Cl", "Cl", "Cl", "Cl", "Cl", "Cl", "Cl", "Cl", "Cl", "Ti", "Ti", "Ti", "Ti", "Ti", "Ti", "Ti", "Ti", "Ti", "Ti", "Ti", "Ti", "Ti", "C", "C", "C", "C", "C", "C", "C", "C", "C", "C", "C", "C", "C", "Ti", "Ti", "Ti", "Ti", "Ti", "Ti", "Ti", "Ti", "Ti", "Ti", "Ti", "Ti", "Ti", "C", "C", "C", "C", "C", "C", "C", "C", "C", "C", "C", "C", "C", "Ti", "Ti", "Ti", "Ti", "Ti", "Ti", "Ti", "Ti", "Ti", "Ti", "Ti", "Ti", "Ti", "Cl", "Cl", "Cl", "Cl", "Cl", "Cl", "Cl", "Cl", "Cl", "Cl", "Cl", "Cl", "Cl"], "positions_A": [[-13.35, -1.045, 20.323], [-13.345, 1.419, 24.302], [-11.213, 0.186, 22.307], [-13.343, -1.046, 26.0], [-13.354, 1.42, 18.624], [-15.475, 2.648, 20.318], [-15.474, 5.109, 24.305], [-13.345, 3.877, 22.318], [-15.475, 2.647, 26.0], [-15.473, 5.109, 18.614], [-11.212, 2.653, 20.322], [-11.214, 5.106, 24.304], [-9.081, 3.878, 22.308], [-11.213, 2.648, 26.0], [-11.213, 5.111, 18.616], [-13.345, 6.337, 20.319], [-13.344, 8.801, 24.301], [-11.211, 7.571, 22.309], [-13.343, 6.341, 26.0], [-13.344, 8.791, 18.632], [-6.947, 2.65, 20.319], [-6.947, 5.11, 24.304], [-4.815, 3.879, 22.314], [-6.951, 2.648, 26.0], [-6.952, 5.107, 18.616], [-9.079, 6.339, 20.317], [-9.083, 8.802, 24.303], [-6.95, 7.571, 22.309], [-9.08, 6.341, 26.0], [-9.071, 8.801, 18.621], [-11.209, 10.03, 20.328], [-11.21, 12.493, 24.301], [-9.082, 11.266, 22.314], [-11.212, 10.033, 26.0], [-11.21, 12.504, 18.631], [0.002, -0.005, 15.08], [-1.314, 2.846, 15.081], [-3.113, 0.283, 15.087], [-4.918, -2.272, 15.086], [-6.724, -4.827, 15.091], [-2.623, 5.686, 15.056], [-4.426, 3.129, 15.083], [-6.236, 0.566, 15.082], [-8.042, -1.986, 15.07], [-3.928, 8.518, 15.065], [-5.734, 5.968, 15.08], [-7.544, 3.405, 15.085], [-9.349, 0.847, 15.058], [-9.182, 2.651, 13.363], [-8.362, -5.585, 13.37], [-1.639, -0.756, 13.365], [-5.575, 7.763, 13.365], [-7.379, 5.207, 13.371], [-1.148, 4.639, 13.36], [-2.951, 2.084, 13.369], [-4.755, -0.473, 13.37], [-6.558, -3.03, 13.369], [-2.459, 7.479, 13.353], [-4.264, 4.923, 13.362], [-6.067, 2.367, 13.369], [-7.87, -0.19, 13.36], [-2.295, 9.281, 12.325], [-1.475, 1.043, 12.332], [-3.28, -1.514, 12.331], [-5.084, -4.071, 12.332], [-9.018, 4.452, 12.332], [-2.788, 3.88, 12.328], [-4.591, 1.325, 12.334], [-6.393, -1.232, 12.331], [-8.197, -3.788, 12.33], [-4.101, 6.721, 12.325], [-5.905, 4.165, 12.332], [-7.705, 1.61, 12.329], [-9.509, -0.947, 12.323], [0.0, 0.002, 11.057], [-1.311, 2.839, 11.057], [-3.116, 0.285, 11.058], [-4.919, -2.272, 11.058], [-6.722, -4.828, 11.058], [-2.624, 5.679, 11.053], [-4.428, 3.123, 11.057], [-6.23, 0.568, 11.057], [-8.033, -1.989, 11.055], [-3.936, 8.522, 11.054], [-5.74, 5.964, 11.057], [-7.542, 3.409, 11.057], [-9.345, 0.853, 11.054], [-9.182, 2.651, 9.782], [-8.363, -5.586, 9.782], [-1.64, -0.757, 9.782], [-5.575, 7.763, 9.782], [-7.379, 5.207, 9.782], [-1.148, 4.639, 9.782], [-2.952, 2.083, 9.782], [-4.755, -0.473, 9.782], [-6.559, -3.029, 9.782], [-2.46, 7.479, 9.782], [-4.263, 4.923, 9.782], [-6.067, 2.367, 9.782], [-7.871, -0.189, 9.782], [-2.296, 9.278, 8.748], [-1.476, 1.041, 8.748], [-3.28, -1.515, 8.748], [-5.083, -4.071, 8.748], [-9.018, 4.45, 8.748], [-2.788, 3.882, 8.748], [-4.591, 1.325, 8.748], [-6.395, -1.231, 8.748], [-8.199, -3.787, 8.748], [-4.099, 6.722, 8.748], [-5.903, 4.166, 8.748], [-7.707, 1.609, 8.748], [-9.51, -0.947, 8.748], [0.0, 0.0, 7.035], [-1.312, 2.84, 7.035], [-3.116, 0.284, 7.035], [-4.919, -2.272, 7.035], [-6.723, -4.828, 7.035], [-2.624, 5.68, 7.035], [-4.427, 3.124, 7.035], [-6.231, 0.568, 7.035], [-8.035, -1.988, 7.035], [-3.935, 8.52, 7.035], [-5.739, 5.964, 7.035], [-7.543, 3.408, 7.035], [-9.346, 0.852, 7.035]]}}], "run_times": ["starting structure from the learned potential PET-MAD, 2 runs (69 to 126 atoms): 22 to 44 s each on 16 vCPUs (AMD EPYC).", "r²SCAN+rVV10 relaxation in our DFT code (69 atoms): 285 s on 16 vCPUs (AMD EPYC).", "r²SCAN+rVV10 single point in our DFT code, 2 runs (69 to 126 atoms): 91 to 362 s each on 60 vCPUs (AMD EPYC, Intel Xeon).", "r²SCAN+rVV10 single points on the whole and its two parts in our DFT code (69 atoms): 93 s on 16 vCPUs (AMD EPYC).", "r²SCAN+rVV10 relaxation in our DFT code (126 atoms): 337 s on 60 vCPUs (AMD EPYC).", "r²SCAN+rVV10 single points on the whole and its two parts in our DFT code (126 atoms): 113 s on 60 vCPUs (AMD EPYC)."]}